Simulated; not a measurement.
{"formula": "V5Mo6Mn", "space_group": "Immm", "property": "orbital make-up of the electronic states", "method": {"name": "r²SCAN, with Löwdin's projections of the states", "program": "our DFT code", "known_error": "In our tests on 61 crystals, our DFT code and VASP agreed within 0.05 eV on a centre and 1 point on a share nine times in ten, but another choice of orbitals often changes a share by 10 to 60% of itself, and typically moves a centre by 0.1 eV, or by 0.3 for an early metal's d and 0.7 for a metal's p."}, "notes": ["Our DFT code projects the states on free atoms' orbitals, made orthogonal by Löwdin's method, and our own script averages over energy, so counts and shares are approximate.", "A shell's centre is the mean energy of the middle 80% of its filled states, over all its element's atoms, and its marks are the means around their 10% and 90% points. Its count includes its share of the bonds, so a formally empty shell has one too.", "Energies are from the Fermi level, and states are counted down to −12 eV, or −17 for V 3d and Mo 4d. A shell may have gaps between its marks, so its centre is a mean and needn't be a level. Weight in a distant band can pull a mark far out, and the centre too.", "Densities of states are of both spins, and are converged to about 5%, except beside narrow peaks and in dips. Those at the Fermi level are averaged over about 0.1 eV, so beside a steep edge they take in its tail.", "The rest of the states lies in shells that aren't named, such as most elements' outer s, or in no orbital, as between the atoms. Most metals' empty p shells aren't projected on, so their neighbours' counts and shares take in part of that weight.", "The remaining notes are on the crystal's structure and ground state.", "r²SCAN can give a metal moments that are too large, or that the real one lacks, and can choose the wrong order."], "caution": "The crystal's structure or ground state is in some doubt; see the notes after the results.", "values": {"filled_shells": {"V 3d": {"electrons_per_atom": 3.9, "centre_eV": -1.76, "lower_mark_eV": -3.7, "upper_mark_eV": -0.5}, "Mo 4d": {"electrons_per_atom": 5.3, "centre_eV": -2.38, "lower_mark_eV": -4.0, "upper_mark_eV": -0.7}, "Mn 3d": {"electrons_per_atom": 5.8, "centre_eV": -2.11, "lower_mark_eV": -3.7, "upper_mark_eV": -0.7}}, "states_at_the_fermi_level_per_eV_per_atom": 0.55, "mean_states_per_eV_per_atom_in_ranges_from_the_fermi_level": {"−1.5 to 0 eV": 1.26, "−0.3 to 0 eV": 0.64, "0 to 0.3 eV": 0.53, "0 to 1.5 eV": 0.79}, "shares_at_the_fermi_level_percent": {"V 3d": 37, "Mo 4d": 35, "Mn 3d": 10, "the rest": 18}, "states_at_the_fermi_level_per_eV_per_atom_of_its_element": {"V 3d": 0.49, "Mo 4d": 0.39, "Mn 3d": 0.65}}, "structure": {"cell": {"a": 4.307, "b": 6.087, "c": 12.916}, "sites": [["V", "2a", 0, 0, 0], ["V", "4i", 0, 0, 0.3343], ["V", "4j", 0.5, 0, 0.1667], ["Mo", "4h", 0, 0.2482, 0.5], ["Mo", "8l", 0, 0.251, 0.1654], ["Mn", "2d", 0.5, 0, 0.5]], "relaxed_in": "r²SCAN", "starting_structure": "a calculated one from the Alexandria database"}, "ground_state": {"method": "r²SCAN", "program": "our DFT code", "energy_above_hull_meV_per_atom": 74, "magnetic_order": "ferromagnetic", "kind_of_order_is_decided_in_this_method": false}, "notes_on_the_results": {"notes": ["Within 1.5 eV of the Fermi level the density of states, per eV and atom and averaged over about 0.1 eV, is highest (1.68) at −0.85 eV. Within 1.5 eV of the Fermi level it is lowest (0.52) at +0.20 eV.", "The remaining notes are on the crystal's structure and ground state.", "The magnetic order is undecided, since the lowest states are too close to rank with confidence."]}, "run_times": {"this_property": ["Our DFT code, r²SCAN single point with density of states, 2 runs (12 atoms, 16×16×16 k-mesh for the density of states, spin-polarised): 3.5 min (9×9×9 k-mesh) and 4.6 min (13×13×13 k-mesh) on 16 vCPUs."]}}